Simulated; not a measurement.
{"formula": "Li3RhNp2Se6", "space_group": "C2/m", "property": "refractive index and optical absorption", "method": {"name": "r²SCAN by independent particles, moved to HSE06's gap, without excitons, local fields, phonons or spin–orbit coupling", "program": "dft", "known_error": "In our test on PbTe, whose gap spin–orbit coupling nearly closes, this method falsely made it a solar cell of 28% efficiency."}, "notes": ["Spin–orbit coupling, which is left out, splits a partly filled f shell, and may change the gap and this spectrum markedly.", "The onsets share the error of HSE06's gap. We have no test on such magnets, and in our tests on four magnetic dioxides of actinides HSE06 missed the measured gap by 0.3 eV on average.", "Coordinates of k are in the reciprocal axes of the conventional cell.", "The remaining notes are on the crystal's structure and ground state.", "A partly filled 5f shell has several states in r²SCAN, and a calculation can end in one that is up to 0.1 eV per atom above the lowest, with another gap and another ranking of the magnetic orders.", "The ground state's moments on neptunium are the spins alone, without the orbital moments that spin–orbit coupling brings. The real moments on neptunium, and their order, may be quite different, or they may vanish.", "r²SCAN puts the filled 5f levels of neptunium too high and the empty ones too low, so the real gap may be much wider than r²SCAN's.", "The ground state's two gaps alone don't show whether spin–orbit coupling has inverted the bands.", "With spin–orbit coupling a gap in r²SCAN is usually too narrow, unless the bands are inverted, so it needn't be nearer the real one than the gap without.", "r²SCAN can choose the wrong magnetic order, or give one to a crystal that really has none."], "caution": "Some of these results are doubtful; see the notes after them.", "structure": {"cell": {"a": 6.987, "b": 11.852, "c": 6.87, "beta": 108.67}, "sites": [["Li", "2a", 0, 0, 0], ["Li", "4g", 0, 0.3563, 0], ["Rh", "2d", 0, 0.5, 0.5], ["Np", "4h", 0, 0.1739, 0.5], ["Se", "4i", 0.2769, 0, 0.7336], ["Se", "8j", 0.2325, 0.3529, 0.7503]], "relaxed_in": "r²SCAN", "starting_structure": "a calculated one from the Alexandria database"}, "values": {"refractive_index_at_long_wavelengths": 3.03, "electronic_permittivity": 9.18, "refractive_index_at_589_nm": 2.61, "refractive_index_at_589_nm_by_polarisation": {"along b": 2.53, "nearly perpendicular to the bc plane": 2.67, "at 3° from c": 2.73}, "birefringence_at_long_wavelengths": 0.61, "birefringence_at_589_nm": 0.202, "abbe_number": null, "onset_of_direct_absorption_at_1_per_μm_eV": 1.28, "onset_above_band_gap_eV": 0.29, "onset_of_direct_absorption_at_10_per_μm_eV": 1.45, "direct_absorption_at_589_nm_per_μm": 21, "efficiency_of_an_ideal_solar_cell_0.5_μm_thick_by_direct_absorption_percent": 23.7}, "ground_state": {"method": "r²SCAN", "program": "dft", "energy_above_hull_meV_per_atom": 73, "magnetic_order": "ferromagnetic", "kind_of_order_is_decided_in_this_method": false}, "notes_on_the_results": {"notes": ["Spin–orbit coupling takes much of r²SCAN's gap, so this spectrum, which lacks it, may be far from the real one.", "Every transition is moved up by 0.88 eV, which makes the least direct gap 1.20 eV, as in HSE06. The band gap in HSE06 is 0.99 eV, and without phonons nothing is absorbed between the two.", "The transition across r²SCAN's least direct gap, at a point near k = (0.32, 0, −0.26), is forbidden or nearly so: its Kane energy 2|p|²/m is under 0.01 eV. The first transition at that point whose mean Kane energy is 1 eV or more lies 2.32 eV higher.", "Some polarisation reaches 1 per μm at 1.26 eV, and at 1.44 eV all of them do, a spread of 0.18 eV. The first polarisation lies at 4° from a and the last perpendicular to the ab plane, 87° apart.", "Up to 8 eV, the mean ε₂, smoothed by 0.1 eV, has peaks of 7.1 at 1.6 eV, 7.2 at 3.7 eV and 7.0 at 5.4 eV.", "Light of 589 nm lies above the direct gap, so the index there is the real part of a complex one, which we haven't tested and which can change fast with the wavelength. The mean index rises by 0.0953 from 656 to 486 nm, for an Abbe number of 16.7, which doesn't count, since the crystal absorbs at or near those wavelengths.", "Sunlight (AM1.5G) offers 48.6 mA/cm² above the band gap of 0.99 eV, of which a film 500 nm thick on a mirror, with no reflection at its front, absorbs 37.0 by direct transitions. With only the radiative loss of a perfect absorber with that gap, a film's efficiency would be 23.7%. That is as uncertain as the absorption near the edge.", "The shift exceeds the gap that it corrects, so the strength of the absorption near the edge is uncertain. Where that absorption is strong, the index is uncertain too, even at long wavelengths. In a magnet one shift for all transitions is crude, and those within an ion's own shell, which colour many such crystals, are missing. With Np, spin–orbit coupling could lower the edge by anything from almost nothing to about 1.2 eV, and no value from this spectrum is corrected for that. If p, d or f levels of Np form a band edge, spin–orbit coupling mixes them, which can brighten a weak or forbidden transition, though not one that parity forbids, and can shrink the spread between polarisations. r²SCAN misplaces the f levels of Np, so the transitions from or to them are unreliable.", "HSE06 can hold up moments and open a false gap in a compound of a 4d or 5d metal that is really a metal, as many ruthenates and molybdates are.", "The remaining notes are on the crystal's structure and ground state.", "The magnetic order is undecided, since the lowest states are too close to rank with confidence.", "The gap depends on the order: in r²SCAN and on the same k-points, another state, with opposed spins and no net moment, has a gap that is 0.09 eV wider."]}, "run_times": {"this_property": ["HSE06 single point with band energies, with its SCF unconverged, 2 runs (12 atoms, 3×3×3 k-mesh, bands at 10 k-points, spin-polarised): 57 s to 2.5 min each on 16 vCPUs (Intel Xeon).", "PBEsol+U single point, 3 runs (12 atoms, 12 k-points, spin-polarised): 11 to 73 s each on 4 vCPUs (Intel Xeon), summing to 2.4 min.", "PBEsol+U search for the lowest filling of the orbitals (12 atoms, 12 k-points, spin-polarised, light settings): 3.6 min on 4 vCPUs (Intel Xeon).", "HSE06 single point with band energies (12 atoms, 3×3×3 k-mesh, bands at 10 k-points, spin-polarised): 6.6 min on 16 vCPUs (Intel Xeon).", "r²SCAN single point with independent-particle optics, 2 runs (12 atoms, 192 k-points, spin-polarised): 18 min (1 k-point for the optics, 45 empty bands) and 39 min (80 empty bands, k·p interpolation between the k-points) on 16 vCPUs (Intel Xeon).", "Together these used 18 vCPU-hours."]}}